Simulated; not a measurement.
{"formula": "Sr2YAlTe5", "space_group": "Cmc2_1", "property": "point defect", "of": {"defect": "F on Te's site", "site": ["Te", "4a", 0, 0.5014, 0.4177]}, "method": {"name": "r²SCAN+rVV10 supercell at one k-point, searched from several starting structures in PBEsol, corrected for its size, and set against HSE06's band edges", "program": "VASP 6.6.1, with our DFT code for the band edges and the permittivity, and pydefect 0.10.1 for the correction"}, "notes": ["Charges from +1 to −1 were calculated, in a supercell of 54 atoms whose images lie 11.9 Å apart. There, at one mean-value k-point, away from Γ, VASP relaxed twelve defect structures with PBEsol, and then, with r²SCAN+rVV10, the best at each charge that the defect held. A relaxation stops, often at its first step in the second functional, once it is predicted to gain under 4 meV more in the first or 8 meV in the second, and that gain is counted. One that runs out of steps may have up to 50 meV left. The size correction (after Kumagai and Oba) uses a static permittivity of 13.4 to 14.5 by axis. Of three sites it is on the one that is lowest at a charge of +1, by 0.24 and 0.59 eV in PBEsol. Its other charges were started only there, and on another site its levels may differ. Of the five sites that Te has, only three were calculated.", "F₂ is taken as no richer than at 1000 K and 1 bar, and all else is at 0 K.", "The remaining notes are on the crystal's structure and ground state.", "The gap in r²SCAN+rVV10 is typically 20 to 30% too narrow, by our tests.", "With spin–orbit coupling a gap in r²SCAN+rVV10 is usually too narrow, so it needn't be nearer the real one than the gap without."], "caution": "Some of these results are doubtful; see the notes after them.", "values": {"host_band_gap_eV": 1.76, "stable_charges": [1, -1], "further_charges_may_be_stable": true, "transition_levels": [{"charges": "+1/-1", "above_valence_band_eV": 1.65, "below_conduction_band_eV": 0.11}], "formation_energy_with_fermi_level_at_valence_band_top_eV": {"+1": 0.04, "-1": 3.35}, "formation_energy_with_fermi_level_in_mid_gap_eV": 0.93, "growth_for_these_energies": {"favours_the_defect": "most", "chemical_potentials_from_elements_at_0_K_eV": {"F": -5.21, "Te": -0.97}, "in_equilibrium_with": ["the phases into which the crystal would decompose, in its place", "elemental Al", "solid SrTe from the Materials Project", "solid SrAl₂Te₄ (structure by analogy)", "solid AlF₃ from the Materials Project"]}}, "structure": {"cell": {"a": 4.361, "b": 19.802, "c": 13.788}, "sites": [["Sr", "4a", 0, 0.1196, 0], ["Sr", "4a", 0, 0.1237, 0.3566], ["Y", "4a", 0, 0.2044, 0.6563], ["Al", "4a", 0, 0.4393, 0.255], ["Te", "4a", 0, 0.0429, 0.6451], ["Te", "4a", 0, 0.2945, 0.0046], ["Te", "4a", 0, 0.3124, 0.3172], ["Te", "4a", 0, 0.3554, 0.6767], ["Te", "4a", 0, 0.5014, 0.4177]], "relaxed_in": "r²SCAN+rVV10", "starting_structure": "a calculated one from the Alexandria database"}, "ground_state": {"method": "r²SCAN+rVV10", "program": "our DFT code", "energy_above_hull_meV_per_atom": 9, "magnetic_order": "none"}, "notes_on_the_results": {"notes": ["Aligned by the mean electrostatic potential, HSE06's valence-band top lies 0.25 eV below r²SCAN+rVV10's, and its conduction-band bottom 0.10 eV above r²SCAN+rVV10's, whose gap is 1.41 eV with the supercell's settings. These values leave out spin–orbit coupling, which narrows the ground state's gap by 0.24 eV. Unless it is said below, a deep level stays put while those edges move, so its depth changes by that edge's shift.", "The level (+1/−1) is where those two charges cross, but the charge 0 may be stable between them, since the search for a trapped electron found only one that has at most a quarter of its orbital on any one atom, and whose depth this method can't give. The charge of −1 may not be stable at all, since the state at a charge of 0 may lie lower.", "At a charge of +1, it has 1 Al at 1.74 Å and 2 Sr at 2.71 to 3.11 Å, where Te had 1 Al at 2.56 Å and 4 Sr at 3.37 to 3.43 Å (of which 2 Sr are now 4.28 to 4.44 Å away), and lies 1.1 Å off the site. At a charge of −1, it has 1 Al at 1.85 Å and 2 Sr at 2.50 Å, where Te had 1 Al at 2.56 Å and 4 Sr at 3.37 to 3.43 Å (of which 2 Sr are now 4.57 Å away), and lies 1.3 Å off the site, and one Al atom has moved 1.2 Å towards the defect's site.", "These energies put the crystal 9 meV per atom above its competing phases of other formulas, which is within the functional's error, so it is taken as level with them, which narrows the chemical potentials' range or fixes them.", "These further numbers aren't settled. A state at a charge of 0 isn't counted, since a carrier might trap itself more deeply. If it is counted, then by r²SCAN+rVV10's own states, at +1, 0 and −1, (+1/0) lies 0.18 eV inside the conduction band. At a charge of 0 the search for a trapped electron found one that is bound by 0.17 eV, but only 13% of it lies on its leading atom. The distortion that traps the electron costs 0.37 eV, so that its light would peak at 1.22 eV.", "The level (+1/−1) lies so near the conduction-band bottom that the charge −1 may not be stable. Only the nearest neighbours are listed, so longer bonds may be left out."], "on_the_method": {"known_error": "Twenty donors' levels were 0.15 eV from measured ones on average, but the seven deeper than 0.1 eV were 0.4 off and the worst 1.4; formation energies were 0.5 eV off for Schottky and Frenkel pairs, nearly all in halides, and a like calculation of neutral oxygen vacancies was 0.8 eV off."}}, "run_times": {"this_property": ["Our DFT code, r²SCAN single point, 2 runs (18 atoms): 27 s (20 k-points) and 69 s (80 k-points) on 4 vCPUs (AMD EPYC).", "Our DFT code, r²SCAN single point with band energies (18 atoms, 20 k-points, bands at 54 k-points): 29 s on 16 vCPUs (AMD EPYC).", "Our DFT code, r²SCAN single point with band energies, 3 runs (18 atoms): from 31 s (20 k-points, bands at 10 k-points) to 64 s (60 k-points, bands at 4 k-points) on 4 vCPUs, summing to 2.1 min.", "Our DFT code, HSE06 single point (18 atoms, 24 k-points): 4.6 min on 32 vCPUs (Intel Xeon).", "Our DFT code, r²SCAN DFPT Γ-point phonons, permittivity and Born charges with their ground state (18 atoms, 24 k-points, 162-point k-mesh for the density and further k-points of its own for the field's response): 4.7 min on 16 vCPUs (Intel Xeon).", "pydefect, finite-size charge corrections, 14 runs: 2 to 3 s each on 4 vCPUs, summing to 34 s.", "Its runs, timed or not, include those on the perfect crystal, and any on an element, but not those behind its hull of competing phases."]}}